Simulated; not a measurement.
{"formula": "Sc3Fe2Ga6", "space_group": "Pnma", "property": "orbital make-up of the electronic states", "method": {"name": "r²SCAN, with Löwdin's projections of the states", "program": "our DFT code", "known_error": "In our tests on 61 crystals, our DFT code and VASP agreed within 0.05 eV on a centre and 1 point on a share nine times in ten, but another choice of orbitals often changes a share by 10 to 60% of itself, and typically moves a centre by 0.1 eV, or by 0.3 for an early metal's d and 0.7 for a metal's p."}, "notes": ["Our DFT code projects the states on free atoms' orbitals, made orthogonal by Löwdin's method, and our own script averages over energy, so counts and shares are approximate.", "A shell's centre is the mean energy of the middle 80% of its filled states, over all its element's atoms, and its marks are the means around their 10% and 90% points. Its count includes its share of the bonds, so a formally empty shell has one too.", "Energies are from the Fermi level, and states are counted down to −12 eV, or −17 for Sc 3d, Ga 4s and Ga 4p. A shell may have gaps between its marks, so its centre is a mean and needn't be a level. Weight in a distant band can pull a mark far out, and the centre too.", "Densities of states are of both spins, and are converged to about 5%, except beside narrow peaks and in dips. Those at the Fermi level are averaged over about 0.1 eV, so beside a steep edge they take in its tail.", "The rest of the states lies in shells that aren't named, such as most elements' outer s, or in no orbital, as between the atoms. Most metals' empty p shells aren't projected on, so their neighbours' counts and shares take in part of that weight.", "The d shell of Sc is wide enough to take in part of the neighbours' states, so its weight in the filled states and at the Fermi level can be too high.", "The remaining notes are on the crystal's structure and ground state.", "r²SCAN puts the magnetic metals Cr, Fe and Co too low in energy beside many of their compounds, so one that has been made can seem unstable, most of all where that element is among its competing phases.", "r²SCAN can give a metal moments that are too large, or that the real one lacks, and can choose the wrong order."], "caution": "The crystal's structure or ground state is in some doubt; see the notes after the results.", "values": {"filled_shells": {"Sc 3d": {"electrons_per_atom": 1.9, "centre_eV": -1.88, "lower_mark_eV": -6.0, "upper_mark_eV": -0.3}, "Fe 3d": {"electrons_per_atom": 6.8, "centre_eV": -2.46, "lower_mark_eV": -4.1, "upper_mark_eV": -0.7}, "Ga 4s": {"electrons_per_atom": 1.1, "centre_eV": -6.92, "lower_mark_eV": -9.9, "upper_mark_eV": -2.6}, "Ga 4p": {"electrons_per_atom": 2.4, "centre_eV": -3.42, "lower_mark_eV": -8.0, "upper_mark_eV": -0.9}}, "states_at_the_fermi_level_per_eV_per_atom": 0.45, "mean_states_per_eV_per_atom_in_ranges_from_the_fermi_level": {"−1.5 to 0 eV": 0.61, "−0.3 to 0 eV": 0.47, "0 to 0.3 eV": 0.46, "0 to 1.5 eV": 0.6}, "shares_at_the_fermi_level_percent": {"Sc 3d": 38, "Fe 3d": 30, "Ga 4p": 25, "Ga 4s": 3, "the rest": 4}, "states_at_the_fermi_level_per_eV_per_atom_of_its_element": {"Sc 3d": 0.62, "Fe 3d": 0.74, "Ga 4s": 0.024, "Ga 4p": 0.2}}, "structure": {"cell": {"a": 8.031, "b": 8.429, "c": 10.507}, "sites": [["Sc", "4c", 0.0466, 0.25, 0.0675], ["Sc", "8d", 0.0693, 0.5533, 0.6415], ["Fe", "4c", 0.1441, 0.25, 0.7587], ["Fe", "4c", 0.1847, 0.25, 0.5235], ["Ga", "4c", 0.2217, 0.25, 0.2892], ["Ga", "4c", 0.3973, 0.25, 0.9161], ["Ga", "8d", 0.1086, 0.5892, 0.1529], ["Ga", "8d", 0.2048, 0.0049, 0.9146]], "relaxed_in": "r²SCAN", "starting_structure": "a measured one from the Crystallography Open Database"}, "ground_state": {"method": "r²SCAN", "program": "our DFT code", "energy_above_hull_meV_per_atom": 31, "magnetic_order": "antiferromagnetic"}, "notes_on_the_results": {"notes": ["Within 1.5 eV of the Fermi level the density of states, per eV and atom and averaged over about 0.1 eV, is highest (0.85) at +1.45 eV. Within 1.5 eV of the Fermi level it is lowest (0.44) at −0.05 eV.", "The remaining notes are on the crystal's structure and ground state.", "In its magnetic order, a distortion shifts atoms by up to 0.02 Å, which is averaged out in the structure that is given."]}, "run_times": {"this_property": ["Our DFT code, r²SCAN single point with density of states (88 atoms, 45 k-points, 200-point k-mesh for the density of states, spin-polarised): 43 min on 16 vCPUs (AMD EPYC)."]}}